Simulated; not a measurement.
{"formula": "Mg2Si2AsP3", "space_group": "C2", "property": "Seebeck coefficient against doping and temperature", "of": {"carriers": "electrons"}, "method": {"name": "Boltzmann equation at a constant relaxation time, on r²SCAN's bands with spin–orbit coupling", "program": "The DFT code and BoltzTraP2 26.3.1"}, "notes": ["BoltzTraP2 interpolated the bands from 492 k-points that symmetry leaves distinct, and misses further points near the edges by about 1 meV.", "Each mass is that of one parabolic band with as many electrons and the same conductivity or Seebeck coefficient.", "The values without an axis are for grains of all orientations side by side. In so low a symmetry the axes are the conductivity's principal ones, which are found anew at each doping and temperature.", "While one sign of carrier conducts, the coefficient depends on how the relaxation time changes with energy, and not on its length. The second set of values has scattering in proportion to the density of states, which in doped crystals missed measurements by more, nearly always falling short, and sometimes had the wrong sign.", "Doping only moves the Fermi level in the static crystal's bands, which is crude at 10²¹ per cm³. Phonon drag and polarons are left out, and whether the crystal can be so doped or so heated isn't calculated.", "The remaining notes are on the crystal's structure and ground state.", "The gap in r²SCAN is typically 20 to 30% too narrow, by our tests."], "caution": "Some of these results are doubtful; see the notes after them.", "values": {"net_doping_per_cm3": [1e+18, 1e+19, 1e+20, 1e+21], "seebeck_coefficient_microvolt_per_K": {"300 K": [-360, -174, -54, null], "600 K": [-456, -263, -115, null], "900 K": [-529, -335, -173, null]}, "seebeck_coefficient_with_scattering_by_density_of_states_microvolt_per_K": {"300 K": [-310, -133, -23, null], "600 K": [-398, -206, -48, null], "900 K": [-449, -254, -80, null]}, "seebeck_coefficient_by_axis_microvolt_per_K": {"best conducting": {"300 K": [-359, -173, -52, null], "600 K": [-453, -261, -121, null], "900 K": [-526, -334, -186, null]}, "second": {"300 K": [-359, -173, -53, null], "600 K": [-454, -260, -115, null], "900 K": [-522, -328, -167, null]}, "third": {"300 K": [-362, -177, -56, null], "600 K": [-461, -269, -109, null], "900 K": [-539, -343, -164, null]}}, "conductivity_over_relaxation_time_1e18_per_ohm_m_s": {"300 K": [0.078, 0.77, 7.1, null], "600 K": [0.075, 0.74, 7.0, null], "900 K": [0.071, 0.71, 6.7, null]}, "conductivity_over_relaxation_time_by_axis_1e18_per_ohm_m_s": {"best conducting": {"300 K": [0.081, 0.8, 7.2, null], "600 K": [0.077, 0.76, 7.1, null], "900 K": [0.072, 0.72, 7.0, null]}, "second": {"300 K": [0.081, 0.8, 7.2, null], "600 K": [0.077, 0.76, 7.0, null], "900 K": [0.072, 0.71, 6.6, null]}, "third": {"300 K": [0.072, 0.72, 7.0, null], "600 K": [0.071, 0.71, 6.9, null], "900 K": [0.071, 0.71, 6.5, null]}}, "undoped_seebeck_coefficient_microvolt_per_K": {"900 K": -434}, "undoped_seebeck_coefficient_with_scattering_by_density_of_states_microvolt_per_K": {"900 K": -823}, "undoped_seebeck_coefficient_by_axis_microvolt_per_K": {"best conducting": {"900 K": -379}, "second": {"900 K": -457}, "third": {"900 K": -469}}, "undoped_conductivity_over_relaxation_time_1e18_per_ohm_m_s": {"900 K": 0.00033}, "undoped_conductivity_over_relaxation_time_by_axis_1e18_per_ohm_m_s": {"best conducting": {"900 K": 0.00034}, "second": {"900 K": 0.00033}, "third": {"900 K": 0.00032}}, "undoped_carriers_of_each_sign_per_cm3": {"900 K": 3400000000000000.0}, "fermi_level_above_the_conduction_band_bottom_eV": {"300 K": [-0.04, 0.03, 0.21, null], "600 K": [-0.14, -0.01, 0.19, null], "900 K": [-0.27, -0.08, 0.15, null]}, "conductivity_mass_in_electron_masses": {"300 K": [0.36, 0.37, 0.4, null], "600 K": [0.38, 0.38, 0.4, null], "900 K": [0.39, 0.4, 0.42, null]}, "seebeck_mass_in_electron_masses": {"300 K": [0.35, 0.35, 0.39, null], "600 K": [0.37, 0.38, 0.46, null], "900 K": [0.44, 0.45, 0.54, null]}, "highest_power_factor_over_relaxation_time_1e10_W_per_m_K2_s": {"300 K": 5.2, "600 K": 19, "900 K": 38}, "doping_at_that_power_factor_per_cm3": {"300 K": 5e+20, "600 K": 8e+20, "900 K": 9e+20}, "seebeck_coefficient_at_that_power_factor_microvolt_per_K": {"300 K": -40, "600 K": -65, "900 K": -90}, "with_a_coefficient_of_at_least_100_microvolt_per_K": {"highest_power_factor_over_relaxation_time_1e10_W_per_m_K2_s": {"300 K": 2.5, "600 K": 12, "900 K": 37}, "doping_at_that_power_factor_per_cm3": {"300 K": 2e+19, "600 K": 2e+20, "900 K": 6e+20}, "seebeck_coefficient_at_that_power_factor_microvolt_per_K": {"300 K": -132, "600 K": -100, "900 K": -101}}, "gap_of_these_bands_eV": 1.57}, "structure": {"cell": {"a": 11.771, "b": 5.752, "c": 5.788, "beta": 118.86}, "sites": [["Mg", "4c", 0.129, 0, 0.8723], ["Si", "4c", 0.127, 0.512, 0.3821], ["As", "2a", 0, 0.2937, 0], ["P", "2b", 0, 0.7171, 0.5], ["P", "4c", 0.2502, 0.2594, 0.7063]], "relaxed_in": "r²SCAN", "starting_structure": "a calculated one from the Open Quantum Materials Database"}, "ground_state": {"method": "r²SCAN", "program": "dft", "energy_above_hull_meV_per_atom": 3, "magnetic_order": "none"}, "notes_on_the_results": {"notes": ["The bands have a gap of 1.57 eV, against a gap of 1.57 eV without spin–orbit coupling.", "Within 0.3 eV of their bottom, the conduction bands have minima at Γ (one valley) and at a point near k = (0.99, 0.18, 0) (2 valleys, 0.29 eV higher). Here k is in the reciprocal axes of the conventional cell. Valleys with a barrier of under 15 meV between them count as one.", "The undoped values hang on the gap, and the coefficient above all on the assumption that electrons and holes have the same relaxation time. At 900 K they hold only for a perfect crystal, since a real one's defects can outnumber so few carriers. At 900 K the coefficient can be tens of μV/K off, since the sums count no state over 18 kT from the Fermi level. At 300 and 600 K the gap is too wide for the sums to give them.", "A null Seebeck coefficient at one doping is where the Fermi level would lie over 0.5 eV beyond the gap, which wasn't calculated.", "The highest power factor is sought among the dopings of 10¹⁷ to 10²¹ per cm³ that give the coefficient the carriers' own sign, and leave the Fermi level within 0.5 eV of the gap. At 600 and 900 K it is still rising at one of those limits. At 300, 600 and 900 K its coefficient is under 100 μV/K in size, so the carriers' own conduction of heat would leave a poor thermoelectric."], "on_the_method": {"known_error": "In our only tests with gaps over 1 eV in r²SCAN, on three oxides and TiCoSb, whose gaps reach 2.2 eV, it fell short of all 14 measured coefficients, typically by a third."}}, "run_times": {"this_property": ["r²SCAN+SOC single point with band energies, 3 runs (8 atoms, 60 k-points): from 22 s (bands at 72 k-points) to 40 s (bands at 224 k-points) on 16 vCPUs (AMD EPYC), summing to 1.7 min.", "BoltzTraP2, band interpolation and Boltzmann transport (8 atoms, 16 bands, 492 irreducible k-points): 8 s on 4 vCPUs (Intel Xeon).", "BoltzTraP2, band interpolation and search for valleys (8 atoms, 16 bands, 492 irreducible k-points): 4 s on 4 vCPUs (Intel Xeon).", "Together these used 27 vCPU-minutes."]}}